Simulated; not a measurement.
{"title": "SiH₃* → SiH₂* + H*, at two bonded surface atoms (In–SiH₃ and As–H) on InAs(110)", "sort": "decomposition of an adsorbed fragment", "process": "epitaxy on InAs from the vapour, or its doping, pretreatment or contamination", "equation": "SiH₃* → SiH₂* + H*", "surface": "InAs(110): unreconstructed, and the face of cleavage rather than the usual one of growth. It is clean but for the reacting site. The site is two bonded surface atoms (In and As), of which the first bears SiH₃ and the second H. In the equation, * marks a group on the surface.", "series": [{"series": "decomposition of an adsorbed fragment, as the reaction changes (crystal: InAs; face: (110); cover of the other sites: none; site: two bonded surface atoms; other atom's group: H)", "what_changes": "the reaction", "here": "SiH₃* → SiH₂* + H*, at two bonded surface atoms (In–SiH₃ and As–H)"}, {"series": "decomposition of an adsorbed fragment, as the crystal changes (reaction: SiH₃* → SiH₂* + H*; face: (110); cover of the other sites: none; site: two bonded surface atoms; other atom's group: H)", "what_changes": "the crystal", "here": "InAs, at two bonded surface atoms (In–SiH₃ and As–H)"}], "method": {"slab": "The slab has 5 atomic layers, and was built at the bulk's r²SCAN+rVV10 lattice constants. Its lowest layer is held, as is the underside's ending of H. The top's reconstruction and cover were chosen, and weren't tested against others. For this record DFT relaxed all but the 24 held atoms of the slab's 77 (In₃₀SiAs₃₀H₁₆), in a periodic cell of 12.90 by 12.17 Å at 90° (1.57 nm²) that is 25 Å high.", "dft": "Plane-wave PAW DFT in our DFT code, with a cutoff of 510 eV (around which the plane waves fade out), a 2×2 mesh of k-points shifted from Γ by 0.5 and 0.5 of a step, Gaussian smearing of 0.02 eV and a dipole correction. Structures were converged on r²SCAN+rVV10's own forces, to 0.03 eV/Å unless a doubt says otherwise, by our optimiser, in which a learned potential only chooses the next point. Each energy is then a single point with a search for lower electronic states, magnetic ones included. The values in HSE06-D3(BJ), rev-vdW-DF2, RPBE and ωB97M-V are such single points on r²SCAN+rVV10's structures, and not those methods' own minima or saddles. RPBE has no dispersion term, so can put a state that dispersion binds, as it does a large adsorbed molecule, far too high.", "search": "Paths were searched with the potential PET-MAD (PET-MAD-S 1.6, learned from r²SCAN without spin), with D3(BJ) added. From 11 choices of reacting atoms it relaxed 100 poses with the bonds half made, tried to climb from 16 of them to saddles, and drove the bonds from 10 other starts, and found 12 paths, repeats included. The choices were of these sorts: the group's H moves to a surface As atom that is bonded to its site, and its Si atom bonds to a surface As atom that is bonded to its site; the group's H moves to a surface As atom that is bonded to its site, and its Si atom bonds to a surface In atom that is two bonds from its site; the group's H moves to a surface As atom that is three or more bonds from its site, and its Si atom bonds to a surface As atom that is bonded to its site; the group's H moves to a surface As atom that is three or more bonds from its site, and its Si atom bonds to a surface In atom that is two bonds from its site; the group's H moves to a surface In atom that is two bonds from its site, and its Si atom bonds to a surface As atom that is bonded to its site. 4 of the lowest paths were then tried in DFT. The record gives one that runs downhill from the gas if there is one, and otherwise the lowest, preferring those without side reactions. Each saddle has a negative curvature in DFT, and was followed down on both sides. A lower path, or another reaction altogether, may exist.", "zero_point_terms": "They are harmonic, from the vibrations of 13 atoms at and around the reacting bonds, with all the others held. Each is for r²SCAN+rVV10's own states, and needn't suit a method whose value is between others.", "warnings": "The optimiser's points go through the program's interface for dynamics, which can warn of a trajectory's energy whenever the search jumps to an unrelated structure. A real change of electronic state at a given structure shows against its single point, and is then listed as a doubt."}, "known_errors": ["This sort of step missed our check against measurements. Against a barrier that we estimated from the measured lifetime of SiH₃ on Si(001) and an assumed prefactor, with zero-point terms added and the lowest of our mechanisms, r²SCAN+rVV10 was 0.34 eV too low (36% of its size). On the same structures the error was 0.34 eV (37%) in HSE06-D3(BJ), 0.53 eV (56%) in rev-vdW-DF2, 0.40 eV (43%) in RPBE.", "In 94 random steps of this kind, a second search with two to four times the tries found a path more than 0.1 eV lower, or one with no barrier, in 6, where barriers averaged 1.0 eV. Six slower ones hadn't ended, and neither search can find a mechanism that wasn't among its routes.", "On our structures, mostly of non-metals, VASP's single points repeated 133 of r²SCAN+rVV10's barriers to 0.008 eV on average (1% of their mean size), and 159 reaction energies to 0.012 eV (1%). A finer k-mesh moved such values by under 0.01 eV on average (under 1%), and by 0.17 eV at most.", "Energies are electronic ones, extrapolated to no smearing, with no zero-point, thermal or entropy terms and no spin–orbit coupling. They hold for this slab and coverage, and the slab's size wasn't varied for this case."], "reacting_bonds": {"site_and_mechanism": "the group's H moves to a surface In atom that is two bonds from its site, and its Si atom bonds to a surface As atom that is bonded to its site", "bonds_to_form": ["H75–In7", "Si74–As4"], "bonds_to_break": ["Si74–H75"], "bonds_free_to_break_or_stay": ["In8–As4"]}, "outcome": "One saddle was found on the path.", "values": [{"quantity": "barrier", "definition": "The energy of the saddle less that of the surface before the step.", "eV": {"r²SCAN+rVV10": 1.54, "HSE06-D3(BJ)": 1.59, "rev-vdW-DF2": 1.49, "RPBE": 1.67, "ωB97M-V": 1.84}, "agreement": "The slab's 4 methods with dispersion span 0.35 eV, or 23% of r²SCAN+rVV10's value.", "zero_point_term_to_add_eV": {"r²SCAN+rVV10": -0.05}}, {"quantity": "reverse barrier", "definition": "The energy of the saddle less that of the path's end.", "eV": {"r²SCAN+rVV10": 0.66, "HSE06-D3(BJ)": 0.7, "rev-vdW-DF2": 0.55, "RPBE": 0.67, "ωB97M-V": 0.97}, "agreement": "The slab's 4 methods with dispersion span 0.42 eV, or 64% of r²SCAN+rVV10's value.", "zero_point_term_to_add_eV": {"r²SCAN+rVV10": -0.02}}, {"quantity": "reaction energy", "definition": "The energy of the path's end less that of the surface before the step. It's negative where the step releases energy. The product is the minimum in which this path ends, and may not be the lowest.", "eV": {"r²SCAN+rVV10": 0.89, "HSE06-D3(BJ)": 0.89, "rev-vdW-DF2": 0.94, "RPBE": 1.0, "ωB97M-V": 0.86}, "agreement": "The slab's 4 methods with dispersion agree on the sign, and span 0.08 eV, or 9% of r²SCAN+rVV10's value. RPBE, without dispersion, has the same sign as r²SCAN+rVV10.", "zero_point_term_to_add_eV": {"r²SCAN+rVV10": -0.03}}, {"quantity": "reaction energy to the lowest product found", "definition": "The same equation's energy, to the lowest product of a separate search over sites and conformers, which was built by rule and relaxed by DFT. No path to that product was calculated. This case's series take this value. Its route or site, before it relaxed: with the group's Si atom bridging the trough. In it In2 is bonded to H76, As10, As14 and As11; In8 is bonded to As20, As5, Si74 and As4; As11 is bonded to Si74, In23, In3 and In2; Si74 is bonded to H77, H75, As11 and In8; H76 is bonded to In2.", "eV": {"r²SCAN+rVV10": 0.22, "HSE06-D3(BJ)": 0.21, "rev-vdW-DF2": 0.23, "RPBE": 0.33, "ωB97M-V": 0.3}, "agreement": "The slab's 4 methods with dispersion agree on the sign, and span 0.09 eV, or 41% of r²SCAN+rVV10's value. RPBE, without dispersion, has the same sign as r²SCAN+rVV10."}], "rate_constants": {"about": "log₁₀ of rates in s⁻¹ over one saddle at one site, by harmonic transition-state theory. Each takes its method's energies, and r²SCAN+rVV10's quantum vibrations of the atoms that the zero-point terms cover, with those under 50 cm⁻¹ raised to that. The spread is that of the methods with dispersion. It isn't the whole error, since tunnelling, other paths, anharmonic motion and the other atoms' entropy are left out. None is given where a barrier is too low for the theory, or from a molecule that the method binds by under 3kT. They haven't been checked against measurements, and aren't rates of growth or etching.", "tables": [{"of": "From the surface before the step over the saddle.", "rates": [{"celsius": 400, "log10_per_second": {"r²SCAN+rVV10": 0.7, "HSE06-D3(BJ)": 0.4, "rev-vdW-DF2": 1.1, "RPBE": -0.2, "ωB97M-V": -1.5}, "spread_in_decades": 2.6}, {"celsius": 550, "log10_per_second": {"r²SCAN+rVV10": 2.8, "HSE06-D3(BJ)": 2.5, "rev-vdW-DF2": 3.1, "RPBE": 2.0, "ωB97M-V": 0.9}, "spread_in_decades": 2.2}, {"celsius": 700, "log10_per_second": {"r²SCAN+rVV10": 4.2, "HSE06-D3(BJ)": 3.9, "rev-vdW-DF2": 4.4, "RPBE": 3.5, "ωB97M-V": 2.6}, "spread_in_decades": 1.8}]}, {"of": "Backwards from the path's end over the saddle.", "rates": [{"celsius": 400, "log10_per_second": {"r²SCAN+rVV10": 7.8, "HSE06-D3(BJ)": 7.5, "rev-vdW-DF2": 8.6, "RPBE": 7.7, "ωB97M-V": 5.4}, "spread_in_decades": 3.2}, {"celsius": 550, "log10_per_second": {"r²SCAN+rVV10": 8.7, "HSE06-D3(BJ)": 8.4, "rev-vdW-DF2": 9.3, "RPBE": 8.6, "ωB97M-V": 6.7}, "spread_in_decades": 2.6}, {"celsius": 700, "log10_per_second": {"r²SCAN+rVV10": 9.3, "HSE06-D3(BJ)": 9.1, "rev-vdW-DF2": 9.8, "RPBE": 9.2, "ωB97M-V": 7.6}, "spread_in_decades": 2.2}]}]}, "states": {"about": "All of these are r²SCAN+rVV10's, unless a key names another method. An atom's number is its place in the cell, and a bonded neighbour is any atom within about 1.3 times the sum of the covalent radii, which at a saddle can be a mere contact. Energies count from the surface before the step, with any arriving gas far away. An imaginary wavenumber is from DFT's curvature along a direction that the optimiser's model gave, so its size is a lower limit. Stiff vibrations are the harmonic ones above 1300 cm⁻¹, of the atoms around the reacting bonds alone. A slab's gap and edges are those of the whole thin slab at its k-points, surface states and underside included, so they aren't the material's own. Those points omit Γ, so they can overstate even the slab's gap, and serve only to compare states. The dipole is the whole cell's, and is positive where its positive end is on top.", "in_order": [{"state": "the surface before the step", "is": "a minimum", "energy_eV": 0.0, "lengths_Å": {"H75–In7": 4.35, "Si74–As4": 4.1, "Si74–H75": 1.49, "In8–As4": 2.77}, "stiff_vibrations_per_cm": [2178, 2182, 2192, 2207], "bonded_neighbours_Å": {"As4": "H73 1.51, In7 2.63, In16 2.65, In8 2.77", "In7": "As6 2.56, As19 2.58, As4 2.63", "In8": "Si74 2.59, As5 2.64, As20 2.66, As4 2.77", "Si74": "H77 1.49, H75 1.49, H76 1.49, In8 2.59", "H75": "Si74 1.49"}, "bader_charges_e": {"As4": -0.35, "In7": 0.76, "In8": 0.67, "Si74": 1.96, "H75": -0.69}, "gap_eV": {"r²SCAN+rVV10": 1.83, "HSE06-D3(BJ)": 2.18}, "band_edges_from_the_vacuum_eV": {"r²SCAN+rVV10": {"highest_filled": -5.39, "lowest_empty": -3.56}, "HSE06-D3(BJ)": {"highest_filled": -5.56, "lowest_empty": -3.38}}, "dipole_e_Å": 0.09}, {"state": "the path's start", "is": "a minimum", "energy_eV": 0.0, "lengths_Å": {"H75–In7": 4.4, "Si74–As4": 4.13, "Si74–H75": 1.49, "In8–As4": 2.77}}, {"state": "the saddle", "is": "a saddle", "energy_eV": 1.54, "lengths_Å": {"H75–In7": 1.89, "Si74–As4": 2.5, "Si74–H75": 1.8, "In8–As4": 3.09}, "angles_deg": {"Si74–H75–In7": 117, "H75–Si74–As4": 84, "In8–As4–Si74": 54}, "imaginary_wavenumber_per_cm": 86, "stiff_vibrations_per_cm": [1376, 2135, 2168, 2212], "bonded_neighbours_Å": {"As4": "H73 1.52, Si74 2.50, In7 2.70, In16 2.71, In8 3.09", "In7": "H75 1.89, As6 2.57, As19 2.62, As4 2.70, Si74 3.15", "In8": "As5 2.60, As20 2.73, As4 3.09, Si74 2.61", "Si74": "H76 1.48, H77 1.48, H75 1.80, As4 2.50, In8 2.61, In7 3.15", "H75": "Si74 1.80, In7 1.89"}, "bader_charges_e": {"As4": -0.45, "In7": 0.84, "In8": 0.52, "Si74": 1.86, "H75": -0.53}, "gap_eV": {"r²SCAN+rVV10": 1.46, "HSE06-D3(BJ)": 1.78}, "dipole_e_Å": 0.2}, {"state": "the path's end", "is": "a minimum", "energy_eV": 0.89, "lengths_Å": {"H75–In7": 1.73, "Si74–As4": 2.37, "Si74–H75": 3.69, "In8–As4": 3.57}, "stiff_vibrations_per_cm": [1754, 2176, 2194, 2217], "bonded_neighbours_Å": {"As4": "H73 1.51, Si74 2.37, In16 2.71, In7 2.71", "In7": "H75 1.73, As6 2.60, As19 2.65, As4 2.71", "In8": "Si74 2.55, As5 2.56, As20 2.58", "Si74": "H77 1.48, H76 1.49, As4 2.37, In8 2.55", "H75": "In7 1.73"}, "bader_charges_e": {"As4": -0.55, "In7": 0.89, "In8": 0.64, "Si74": 1.68, "H75": -0.34}, "gap_eV": {"r²SCAN+rVV10": 1.87, "HSE06-D3(BJ)": 2.22}, "dipole_e_Å": 0.12}]}, "structures": {"about": "Positions in Å of the reacting groups and the atoms that hold them, with the vacuum along +z. The slab is periodic in its plane, so two bonded atoms may be printed a cell apart. The minima and saddles are r²SCAN+rVV10's.", "the path's start": "As4 2.21 4.60 15.83; As5 6.44 4.25 16.32; As6 -2.18 4.21 16.30; In7 -0.19 5.62 15.53; In8 4.53 6.07 16.18; In16 2.16 2.89 13.81; As19 0.00 7.55 13.82; As20 4.32 7.45 13.92; H73 1.99 3.64 16.98; Si74 3.97 7.36 18.35; H75 2.49 7.41 18.53; H76 4.54 6.64 19.52; H77 4.49 8.75 18.37", "the saddle": "As4 2.06 4.50 15.76; As5 6.52 4.15 16.34; As6 -2.27 4.14 16.33; In7 -0.33 5.75 15.81; In8 4.70 6.00 16.30; In16 2.18 2.82 13.63; As19 0.00 7.51 13.91; As20 4.31 7.40 13.99; H73 1.84 3.55 16.92; Si74 2.34 6.43 17.33; H75 0.54 6.45 17.34; H76 2.26 6.06 18.76; H77 2.16 7.85 16.94", "the path's end": "As4 1.60 4.30 16.11; As5 6.49 4.19 16.23; As6 -2.27 4.21 16.31; In7 -0.46 6.06 16.12; In8 4.72 6.01 15.86; In16 2.17 2.89 13.86; As19 -0.03 7.45 13.91; As20 4.30 7.54 13.82; H73 1.07 3.14 16.94; Si74 3.02 5.40 17.66; H75 -0.24 7.12 17.47; H76 3.60 4.40 18.59; H77 2.14 6.34 18.39"}, "run_times": ["relaxations with the learned potential PET-MAD and D3(BJ) (77 atoms): 29 s on 8 vCPUs (AMD EPYC).", "search for the step's paths with the learned potential PET-MAD and D3(BJ) (77 atoms): 905 s on 16 vCPUs (Intel Xeon).", "r²SCAN+rVV10 relaxation in our DFT code, with the learned potential PET-MAD choosing the steps, 6 runs (77 atoms): 130 to 742 s each on 16 vCPUs (AMD EPYC, AMD EPYC 9755, Intel Xeon, Intel Xeon 6975P-C).", "r²SCAN+rVV10 single point in our DFT code, with a search for lower electronic states, 9 runs (77 atoms): 173 to 327 s each on 16 vCPUs (AMD EPYC 9755, Intel Xeon, Intel Xeon 6975P-C).", "r²SCAN+rVV10 search for saddles and their ends in our DFT code, with the learned potential PET-MAD choosing the steps (77 atoms): 5,427 s on 16 vCPUs (AMD EPYC).", "rev-vdW-DF2 single point in our DFT code, with a search for lower electronic states, 2 runs (77 atoms): 152 to 240 s each on 16 vCPUs (AMD EPYC 9755).", "RPBE single point in our DFT code, with a search for lower electronic states, 2 runs (77 atoms): 96 to 173 s each on 16 vCPUs (AMD EPYC 9755, Intel Xeon 6975P-C).", "HSE06-D3(BJ) single point in our DFT code, with a search for lower electronic states, 2 runs (77 atoms): 26 to 28 s each on one H100.", "ωB97M-V single point in our DFT code, with a search for lower electronic states, 2 runs (77 atoms): 73 to 74 s each on one H100.", "rev-vdW-DF2 single points on 2 structures in our DFT code, with a search for lower electronic states (77 atoms): 310 s on 16 vCPUs (AMD EPYC 9755).", "RPBE single points on 2 structures in our DFT code, with a search for lower electronic states (77 atoms): 264 s on 16 vCPUs (Intel Xeon 6975P-C).", "HSE06-D3(BJ) single points on 2 structures in our DFT code, with a search for lower electronic states (77 atoms): 47 s on one H100.", "ωB97M-V single points on 2 structures in our DFT code, with a search for lower electronic states (77 atoms): 142 s on one H100.", "r²SCAN+rVV10 force constants by finite differences in our DFT code, 3 runs (77 atoms): 1,205 to 2,406 s each on 16 vCPUs (AMD EPYC, Intel Xeon 6975P-C).", "search for the lowest product with the learned potential PET-MAD and D3(BJ) (77 atoms): 208 s on 16 vCPUs (AMD EPYC)."]}